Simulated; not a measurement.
{"formula": "AgAlSe2", "space_group": "P4_2/m", "property": "Seebeck coefficient against doping and temperature", "of": {"carriers": "holes"}, "method": {"name": "Boltzmann equation at a constant relaxation time, on HSE06's bands with spin–orbit coupling, as our own script fitted them to its levels and r²SCAN's", "program": "The DFT code and BoltzTraP2 26.3.1", "known_error": "In our only tests with gaps over 1 eV in r²SCAN, on three oxides and TiCoSb, whose gaps reach 2.2 eV, it fell short of all 14 measured coefficients, typically by a third."}, "notes": ["BoltzTraP2 interpolated the bands from 203 k-points that symmetry leaves distinct, and misses further points near the edges by about 1 meV.", "Each mass is that of one parabolic band with as many holes and the same conductivity or Seebeck coefficient.", "The values without an axis are for grains of all orientations side by side.", "While one sign of carrier conducts, the coefficient depends on how the relaxation time changes with energy, and not on its length. The second set of values has scattering in proportion to the density of states, which in doped crystals missed measurements by more, nearly always falling short, and sometimes had the wrong sign.", "The highest power factor is sought among the dopings of 10¹⁷ to 10²¹ per cm³ that give the coefficient the carriers' own sign, and leave the Fermi level within 0.5 eV of the gap.", "Doping only moves the Fermi level in the static crystal's bands, which is crude at 10²¹ per cm³. Phonon drag and polarons are left out, and whether the crystal can be so doped or so heated isn't calculated.", "The remaining notes are on the crystal's structure and ground state.", "r²SCAN+rVV10 puts Cu's and Ag's filled d levels too high, so such a compound's gap is typically 0.6 to 1.1 eV too narrow, and can close."], "values": {"net_doping_per_cm3": [1e+18, 1e+19, 1e+20, 1e+21], "seebeck_coefficient_microvolt_per_K": {"300 K": [513, 316, 139, 35], "600 K": [607, 409, 219, 72], "900 K": [666, 468, 274, 108]}, "seebeck_coefficient_with_scattering_by_density_of_states_microvolt_per_K": {"300 K": [458, 264, 94, -18], "600 K": [545, 347, 158, -2], "900 K": [599, 401, 206, 30]}, "seebeck_coefficient_by_axis_microvolt_per_K": {"a": {"300 K": [515, 319, 142, 41], "600 K": [613, 415, 226, 79], "900 K": [674, 477, 283, 116]}, "c": {"300 K": [511, 315, 137, 29], "600 K": [602, 404, 214, 67], "900 K": [660, 462, 268, 102]}}, "conductivity_over_relaxation_time_1e18_per_ohm_m_s": {"300 K": [0.042, 0.42, 4.0, 26], "600 K": [0.036, 0.35, 3.4, 22], "900 K": [0.027, 0.27, 2.6, 18]}, "conductivity_over_relaxation_time_by_axis_1e18_per_ohm_m_s": {"a": {"300 K": [0.025, 0.25, 2.4, 18], "600 K": [0.022, 0.22, 2.1, 15], "900 K": [0.018, 0.18, 1.7, 12]}, "c": {"300 K": [0.075, 0.75, 7.0, 42], "600 K": [0.062, 0.62, 5.9, 36], "900 K": [0.047, 0.46, 4.4, 29]}}, "fermi_level_below_the_valence_band_top_eV": {"300 K": [-0.09, -0.03, 0.05, 0.24], "600 K": [-0.24, -0.12, 0.01, 0.21], "900 K": [-0.42, -0.24, -0.06, 0.17]}, "conductivity_mass_in_electron_masses": {"300 K": [0.67, 0.68, 0.71, 1.1], "600 K": [0.79, 0.8, 0.83, 1.3], "900 K": [1.0, 1.0, 1.1, 1.6]}, "seebeck_mass_in_electron_masses": {"300 K": [1.2, 1.2, 1.2, 1.2], "600 K": [1.2, 1.2, 1.2, 1.2], "900 K": [1.3, 1.3, 1.3, 1.3]}, "highest_power_factor_over_relaxation_time_1e10_W_per_m_K2_s": {"300 K": 7.6, "600 K": 18, "900 K": 26}, "doping_at_that_power_factor_per_cm3": {"300 K": 1e+20, "600 K": 2e+20, "900 K": 4e+20}, "seebeck_coefficient_at_that_power_factor_microvolt_per_K": {"300 K": 139, "600 K": 157, "900 K": 171}, "gap_of_these_bands_eV": 3.25}, "structure": {"cell": {"a": 6.095, "c": 6.073}, "sites": [["Ag", "2c", 0, 0.5, 0], ["Al", "2e", 0, 0, 0.25], ["Se", "4j", 0.2521, 0.177, 0]], "relaxed_in": "r²SCAN+rVV10", "starting_structure": "a calculated one from the Open Quantum Materials Database"}, "ground_state": {"method": "r²SCAN+rVV10", "program": "dft", "energy_above_hull_meV_per_atom": 97, "magnetic_order": "none"}, "notes_on_the_results": {"notes": ["The bands are r²SCAN's, corrected by a fit to HSE06's own levels at 36 k-points. Near the edges the fit misses a point that is left out of it by about 4 meV, on average.", "The bands have a gap of 3.25 eV, against a gap of 2.73 eV in r²SCAN with spin–orbit coupling.", "Within 0.3 eV of their top, the valence bands have maxima at R (2 valleys). Valleys with a barrier of under 15 meV between them count as one.", "The remaining notes are on the crystal's structure and ground state.", "The crystal lies 97 meV per atom above another structure of this formula, a measured one (COD 1509160) in space group I-42d."]}, "run_times": {"this_property": ["r²SCAN single point, 2 runs (8 atoms): 4 s (48 k-points) and 7 s (180 k-points) on 4 vCPUs (AMD EPYC).", "r²SCAN single point with band energies, 3 runs (8 atoms, 48 k-points): from 7 s (bands at 6 k-points) to 11 s (bands at 62 k-points) on 4 vCPUs (AMD EPYC), summing to 26 s.", "r²SCAN+SOC single point with band energies, 3 runs (8 atoms, 48 k-points): from 10 s (bands at 33 k-points) to 26 s (bands at 104 k-points) on 16 vCPUs (AMD EPYC), summing to 62 s.", "r²SCAN+SOC single point with band energies (8 atoms, 48 k-points, bands at 6 k-points): 17 s on 4 vCPUs (AMD EPYC).", "Gaussian-process model of a hybrid's correction to the bands, 3 runs: 1 to 2 s each on 4 vCPUs (AMD EPYC), summing to 5 s.", "HSE06+SOC single point with band energies, 2 runs (8 atoms, 3×3×3 k-mesh, light settings): 61 s (bands at 12 k-points) and 73 s (bands at 18 k-points) on 16 vCPUs (AMD EPYC).", "BoltzTraP2, band interpolation and Boltzmann transport (8 atoms, 11 bands, 203 irreducible k-points): 5 s on 4 vCPUs (AMD EPYC).", "BoltzTraP2, band interpolation and search for valleys (8 atoms, 11 bands, 203 irreducible k-points): 3 s on 4 vCPUs (AMD EPYC).", "Together these used 57 vCPU-minutes."]}}